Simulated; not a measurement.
{"formula": "Pb2MnO4", "space_group": "P-42_1c", "property": "the band gap in the modified Becke–Johnson potential, a semilocal stand-in for a hybrid", "method": {"name": "the mBJ potential, starting from the crystal as relaxed in r²SCAN+U (U = 1.7 eV on Mn)", "program": "VASP 6.6.1", "run_in": "mBJ", "in_general": "Tran and Blaha's potential (2009) is made for gaps. It is self-consistent on the ground state's structure and magnetic order, without spin–orbit coupling. In our tests against measured gaps, it erred by 0.2 eV without bias for 29 common s–p semiconductors, where r²SCAN was 0.55 too low. mBJ averaged 0.7 too low for wide-gap insulators, 0.4 for empty d shells and 1.3 for copper(I). Open d shells can be far off. VASP gives the potential and its levels, and our own scripts find the band edges.", "caveats": ["The authors of mBJ fitted its two parameters to the measured band gaps of 23 solids, and this crystal may have been among them."]}, "structure": {"cell": {"a": 12.909, "c": 5.135}, "sites": [["Pb", "8e", 0.0015, 0.3292, 0.2052], ["Pb", "8e", 0.0771, 0.124, 0.7551], ["Mn", "8e", 0.1969, 0.7735, 0.7629], ["O", "8e", 0.0614, 0.7746, 0.9006], ["O", "8e", 0.0862, 0.1889, 0.3444], ["O", "8e", 0.1443, 0.7228, 0.4357], ["O", "8e", 0.1733, 0.2579, 0.9227]], "relaxed_in": "r²SCAN+U (U = 1.7 eV on Mn)", "starting_structure": "a measured one from the Crystallography Open Database"}, "values": {"band_gap_in_mBJ_in_eV": 2.34, "excess_of_the_least_direct_gap_over_the_band_gap_in_mBJ_in_eV": 0.1}, "notes_on_the_results": {"notes": ["Band gap in mBJ, by VASP, on the structure and in the magnetic order that r²SCAN+U gave: 2.34 eV, indirect. The least direct gap is 2.44 eV. That is in the zone of the magnetic cell, which is twice as large as the crystal's primitive cell and folds its bands.", "The potential's strength c, which follows from the cell's mean of |∇ρ|/ρ, is 1.37. Becke and Johnson's own potential has c = 1.", "Band gap in r²SCAN+U itself, by our DFT code in the ground state: 1.68 eV, indirect.", "Moments within atomic spheres in mBJ: Mn 2.35 μB (r²SCAN+U has 2.61)."]}, "run_times": {"this_calculation": ["VASP, mBJ ground state and band-edge search, including its r²SCAN start (112 atoms, 6 k-points, spin-polarised): 20 h on 60 vCPUs (AMD EPYC)."]}}